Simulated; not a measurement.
{"formula": "Ba2Pd6GaSi", "space_group": "C2/m", "property": "relaxed structure and formation energy", "method": {"name": "r²SCAN", "program": "dft", "known_error": "On alloys and other crystals with few anions or none in our tests, it missed measured formation enthalpies by 0.05 eV per atom and volumes by 1.5% on average. Its competing phases and elements may have used any of our builds. Put on one zero, their energies agreed within 0.13 meV per atom in nine of ten, but about one magnetic run in fifty ended in another state."}, "notes": ["A learned potential took the relaxation's first steps, and DFT finished it. No distortion of lower symmetry was looked for, except any that an order of spins or orbitals brings, so the crystal may be unstable against one.", "The hull is built from a list of measured and predicted phases of these elements, in the same method. Most of those were relaxed by a learned potential and then loosely by DFT, which in a few left the potential's cell as it was.", "In our tests the cohesive energies of 22 transition metals missed by 0.4 eV per atom on average, and a compound carries its elements' errors in proportion.", "The states at the Fermi level are averaged over about 0.1 eV.", "A label such as Pd1 counts that element's sites, in the structure's order.", "Our list of phases has no other structure of this formula, so none was compared."], "values": {"formation_energy_eV_per_atom": -0.69, "energy_above_hull_meV_per_atom": 23, "cohesive_energy_eV_per_atom": 4.31, "band_gap_eV": 0.0, "states_at_fermi_level_per_eV_per_atom": 0.36, "unenhanced_sommerfeld_coefficient_mJ_per_K2_per_mol_of_atoms": 0.84, "density_g_per_cm3": 7.84, "volume_Å3_per_atom": 21.42, "magnetic_order": "none", "dimensions_of_bonding": 3, "is_polar": false, "nearest_neighbours_Å": {"Pd–Si": 2.39, "Pd–Ga": 2.54, "Ba–Pd": 3.19}, "neighbours": {"Ba": "11 Pd at 3.19 to 3.50 Å and 2 Ga at 3.69 Å", "Pd1": "1 Si at 2.45 Å, 1 Ga at 2.54 Å, 4 Pd at 2.73 Å and 3 Ba (2 at 3.19 and 1 at 3.50 Å)", "Pd2": "1 Si at 2.39 Å, 1 Ga at 2.55 Å, 4 Pd (2 at 2.73, 1 at 2.81 and 1 at 3.00 Å) and 4 Ba at 3.34 to 3.48 Å", "Ga": "6 Pd (2 at 2.54 and 4 at 2.55 Å) and 4 Ba at 3.69 Å", "Si": "6 Pd (4 at 2.39 and 2 at 2.45 Å)"}, "shortest_distances_of_other_pairs_Å": {"Ba–Si": 3.83}, "lowest_mixture_of_other_formulas": [{"formula": "BaPd3Ga2", "space_group": "Imma", "share_of_atoms": 0.3, "formation_energy_eV_per_atom": -0.776, "structure_is_from": "our own calculations"}, {"formula": "BaPd4Si", "space_group": "Pnma", "share_of_atoms": 0.3, "formation_energy_eV_per_atom": -0.672, "structure_is_by_analogy": true}, {"formula": "BaPd3Si", "space_group": "I4_1md", "share_of_atoms": 0.25, "formation_energy_eV_per_atom": -0.724, "structure_is_by_analogy": true}, {"formula": "BaPd2", "space_group": "Fd-3m", "share_of_atoms": 0.15, "formation_energy_eV_per_atom": -0.648, "structure_is_from": "the Materials Project"}], "energy_above_that_mixture_meV_per_atom": 23}, "structure": {"cell": {"a": 11.976, "b": 5.813, "c": 7.878, "beta": 128.65}, "sites": [["Ba", "4i", 0.2601, 0, 0.8148], ["Pd", "4i", 0.251, 0, 0.3618], ["Pd", "8j", 0.0326, 0.242, 0.2985], ["Ga", "2a", 0, 0, 0], ["Si", "2d", 0, 0.5, 0.5]], "relaxed_in": "r²SCAN", "before_relaxation": {"source": "a calculated one from the Alexandria database", "space_group": "C2/m", "cell": {"a": 12.026, "b": 5.925, "c": 7.878, "beta": 128.31}, "sites": [["Ba", "4i", 0.2643, 0, 0.8178], ["Pd", "4i", 0.2514, 0, 0.3618], ["Pd", "8j", 0.0317, 0.2382, 0.3018], ["Ga", "2a", 0, 0, 0], ["Si", "2d", 0, 0.5, 0.5]]}}, "notes_on_the_results": {"notes": ["The formation energy is relative to bcc Ba, fcc Pd (ferromagnetic in r²SCAN, unlike the real metal; the moments lower that metal by about 10 meV per Pd atom), α-Ga and diamond Si.", "No lower state came from starting with parallel spins."]}, "run_times": {"relaxation_and_ground_state": ["The learned potential PET-MAD, first guess at the structure, which DFT may not use (10 atoms): 10 s on 4 vCPUs (Intel Xeon).", "r²SCAN single point, 2 runs (10 atoms): 14 s (45 k-points, spin-polarised) and 17 s (144 k-points, light settings) on 4 vCPUs (AMD EPYC).", "r²SCAN single point, 3 runs (10 atoms): from 9 s (144 k-points, spin-polarised, light settings) to 17 s (480 k-points) on 16 vCPUs (AMD EPYC), summing to 36 s.", "r²SCAN relaxation (10 atoms, 192 k-points, 5 steps): 18 s on 16 vCPUs (AMD EPYC).", "r²SCAN single point with band energies (10 atoms, 240 k-points, bands at 300 k-points): 25 s on 16 vCPUs (AMD EPYC).", "Together these used 24 vCPU-minutes."]}}